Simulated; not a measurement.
{"material": "amorphous SiO₂/largely crystalline HfO₂ with an oxide layer of 75% Rb and 25% U", "family": "dipole layers between amorphous silica and largely crystalline hafnia", "design": {"dopant": "Rb", "codopant": "U", "share": 25}, "added_cations_1e14_per_cm2": {"Rb": 5.44, "U": 1.81}, "method": "Learned potentials made this structure. NEP89 quenched the two films, and PET-MAD relaxed them, and then, with every mass set to 25 u, melted the middle of the stack at 5000 K, held it at 3200 K for 4.5 ps, cooled it to 1400 K in 9 ps and then to 100 K, and relaxed it. r²SCAN at 500 eV (PAW, Γ point, dipole correction) then relaxed it for up to 12 steps, towards 0.12 eV/Å. Atoms tagged 0 stayed where the potentials put them, and those tagged 2 moved as one body. The undoped stacks' and crystalline oxides' values were calculated beforehand in the DFT code, with the same PAW files. A threshold shift is the vacuum step of a blank, which is the same stack with a layer of HfO₂, less this stack's.", "check_against_measurements": "This method missed its check: for six elements, differences between mean shifts were 0.32 V off, where 0.25 was allowed and predicting no change gives 0.44. That supports a large change's direction, and not its size. The other quantities are unchecked. No measured shift was compared for Rb. No measured shift was compared for U.", "limits": "There is no silicon channel, gate metal or fixed charge, and the layer was put at the interface by hand. The potentials have no explicit long-range electrostatics. PET-MAD's energies favour large dipoles more than r²SCAN's do, so it probably exaggerates differences between layers. The slab's free faces can set its gap. The melt's height is fixed by an assumed volume for each oxide, which the added thickness mostly repeats.", "note": "This is one small glass. Its step scatters from glass to glass by 0.6 to 1.2 V, depending on the layer, so only the mean of many is a prediction. A state's shares are as the DFT code divides it among the atoms, and another division would give other shares.", "zero_of_the_shifts": "The blank only adds HfO₂ to HfO₂, which should shift nothing, yet its vacuum step lies 0.26 ± 0.05 V from that of the stack with no layer, for an unknown cause. So the zero of these shifts is unsure by about that much, and those from the blank were mostly more negative than the measured ones.", "threshold_shift_of_all_cells_V": {"mean": -1.321, "standard_error": 0.109, "cells": 113, "mean_from_the_stack_with_no_layer": -1.048}, "r2SCAN": {"vacuum_step_hafnia_less_silica_eV": -0.469, "slab_gap_eV": 1.413, "highest_filled_state_shares": {"Si": 0.01, "O": 0.94, "Hf": 0.03, "Rb": 0.0, "U": 0.01}, "lowest_empty_state_shares": {"Si": 0.0, "O": 0.1, "Hf": 0.0, "Rb": 0.0, "U": 0.9}, "threshold_shift_V": -1.552, "largest_force_left_eV_per_angstrom": 0.113, "dopants": {"Rb": {"effective_coordination_number": 5.52, "oxygen_bond_angstrom": 2.932, "share_of_its_oxygens_on_Si": 0.73, "share_of_its_oxygens_on_Hf": 0.31}, "U": {"effective_coordination_number": 3.96, "oxygen_bond_angstrom": 1.972, "share_of_its_oxygens_on_Si": 0.44, "share_of_its_oxygens_on_Hf": 0.22}}, "Si_O_Si_bridges": 41, "oxygens_on_one_Si": 14, "O_O_bonds": 0}, "structure_from_the_learned_potentials": {"cell_angstrom": [10.5, 10.5, 30.0], "elements": "Si O O Si O O Si O O O O O O O O O O O Si Si O Si O O O O Si Si O O Si O O Si Si O Si O Si Si O O O O Si Si O O O O O O O Si Si O O O Si Si Si O O Si O O O Si O O O Si O Hf Hf O Hf O O O Hf O O Hf O O O O O O Hf Hf Hf O O O O Hf O Hf Hf O O Hf Hf O O Hf O Hf Hf O Hf O Hf O Hf O O O O O Hf O O Hf O O O Hf O O O O O O O O O O O Hf O Hf Rb O O O Rb O O Rb O O O Rb Rb U U O Rb", "tags": "11011001011100100110111101100100010001010000011110010010001101101000101011122212211221222112121122221112122112222112111122112212112121122122111211111111111111111", "positions_angstrom": [[3.999, 10.111, 11.603], [3.18, 6.396, 10.164], [6.627, 9.704, 5.623], [9.706, 0.615, 10.877], [8.748, 6.086, 12.34], [6.718, 4.893, 7.817], [4.509, 2.993, 8.53], [5.88, 2.935, 9.408], [7.6, 8.615, 7.915], [3.068, 2.623, 13.489], [6.655, 5.025, 13.059], [6.668, 9.17, 10.552], [5.556, 5.339, 5.48], [1.045, 4.351, 6.14], [3.927, 9.717, 10.047], [8.348, 3.036, 8.48], [1.243, 9.675, 5.754], [7.568, 4.568, 10.46], [6.47, 1.86, 17.499], [0.204, 8.68, 6.53], [2.584, 0.099, 12.297], [1.139, 0.538, 17.082], [1.587, 1.627, 15.932], [0.907, 7.403, 10.352], [4.457, 6.346, 7.599], [9.199, 0.548, 12.366], [1.733, 6.147, 10.976], [7.862, 9.688, 6.7], [9.864, 2.401, 6.443], [0.999, 4.676, 10.57], [4.021, 10.445, 8.64], [7.293, 3.114, 6.032], [2.915, 6.08, 5.507], [1.006, 3.11, 10.108], [3.371, 5.82, 8.662], [4.822, 3.277, 6.95], [7.117, 3.914, 9.061], [8.537, 0.189, 9.734], [1.555, 5.878, 6.396], [7.345, 5.607, 11.675], [3.652, 4.265, 9.08], [3.831, 10.454, 5.519], [1.917, 5.953, 7.977], [3.85, 1.557, 8.729], [6.113, 4.17, 6.478], [3.05, 1.729, 12.177], [6.28, 6.736, 11.153], [2.799, 5.482, 18.853], [4.773, 8.868, 12.281], [1.891, 1.73, 6.372], [5.171, 9.845, 7.658], [2.271, 2.44, 10.935], [8.015, 0.734, 7.188], [0.844, 2.901, 6.877], [6.225, 8.235, 11.81], [9.223, 9.119, 6.022], [2.683, 10.059, 7.804], [0.941, 3.118, 8.49], [0.094, 8.603, 9.715], [7.903, 9.184, 9.487], [2.395, 0.167, 6.317], [6.221, 6.394, 15.784], [7.038, 8.145, 13.199], [8.362, 2.306, 7.009], [0.384, 9.996, 10.521], [4.749, 7.971, 5.6], [0.517, 7.113, 6.139], [4.431, 6.442, 5.985], [9.043, 8.15, 9.981], [0.293, 8.938, 8.137], [10.252, 2.175, 10.591], [5.069, 9.499, 6.059], [10.418, 8.993, 18.962], [7.361, 2.19, 20.593], [9.171, 0.2, 18.669], [3.774, 9.108, 22.701], [4.892, 7.36, 22.99], [6.256, 0.357, 24.462], [10.447, 3.963, 20.909], [3.773, 5.614, 22.701], [4.889, 0.359, 22.987], [7.865, 5.732, 18.548], [0.655, 1.389, 18.427], [7.555, 9.103, 24.09], [3.774, 2.111, 22.699], [10.389, 7.296, 20.913], [9.024, 5.606, 22.702], [6.301, 2.103, 22.504], [8.699, 0.353, 24.512], [1.83, 6.213, 12.541], [9.158, 7.339, 19.227], [2.306, 9.107, 24.094], [1.18, 5.535, 20.294], [3.45, 3.861, 24.514], [2.409, 7.55, 20.251], [6.264, 2.63, 18.948], [8.699, 3.852, 24.511], [4.889, 3.862, 22.987], [8.704, 7.355, 24.518], [7.552, 2.102, 24.088], [3.934, 0.248, 18.851], [7.887, 8.934, 18.608], [2.408, 0.232, 20.181], [2.304, 2.109, 24.089], [4.024, 7.107, 19.218], [1.008, 3.86, 24.463], [9.026, 9.103, 22.701], [1.194, 9.184, 20.466], [5.318, 5.452, 18.618], [10.143, 7.355, 22.993], [10.139, 3.854, 22.988], [1.055, 9.098, 22.51], [7.554, 5.604, 24.09], [10.396, 0.285, 20.922], [6.52, 9.116, 20.221], [3.456, 7.362, 24.52], [0.674, 2.137, 20.355], [7.766, 0.172, 20.374], [4.194, 0.539, 14.905], [7.781, 4.057, 20.934], [6.302, 9.101, 22.506], [6.262, 7.355, 24.464], [3.927, 3.82, 19.24], [5.038, 4.053, 20.871], [6.258, 3.858, 24.462], [2.304, 5.61, 24.093], [5.144, 0.212, 20.609], [1.051, 2.103, 22.506], [8.323, 4.892, 15.669], [6.77, 5.021, 17.052], [6.302, 5.605, 22.505], [2.493, 10.196, 17.443], [1.052, 5.603, 22.508], [0.06, 5.938, 18.763], [7.658, 7.327, 20.626], [3.45, 0.361, 24.512], [9.023, 2.102, 22.698], [4.874, 8.849, 18.735], [1.012, 7.354, 24.469], [1.008, 0.359, 24.463], [7.937, 1.236, 17.366], [6.659, 5.525, 20.411], [5.138, 7.189, 20.812], [10.14, 0.354, 22.988], [8.093, 10.245, 14.986], [3.372, 3.826, 16.035], [3.547, 2.184, 18.2], [9.122, 7.56, 15.051], [4.036, 5.762, 13.886], [9.149, 2.108, 19.643], [10.227, 10.352, 16.737], [0.658, 8.814, 13.336], [5.356, 0.728, 17.288], [4.575, 1.17, 11.706], [6.131, 3.112, 16.466], [0.022, 3.844, 17.113], [0.414, 3.9, 13.335], [7.843, 6.422, 14.35], [3.699, 2.056, 15.716], [2.239, 3.516, 20.235], [6.994, 2.179, 12.221]]}, "structure_after_r2SCAN": {"cell_angstrom": [10.5, 10.5, 30.0], "elements": "Si O O Si O O Si O O O O O O O O O O O Si Si O Si O O O O Si Si O O Si O O Si Si O Si O Si Si O O O O Si Si O O O O O O O Si Si O O O Si Si Si O O Si O O O Si O O O Si O Hf Hf O Hf O O O Hf O O Hf O O O O O O Hf Hf Hf O O O O Hf O Hf Hf O O Hf Hf O O Hf O Hf Hf O Hf O Hf O Hf O O O O O Hf O O Hf O O O Hf O O O O O O O O O O O Hf O Hf Rb O O O Rb O O Rb O O O Rb Rb U U O Rb", "tags": "11011001011100100110111101100100010001010000011110010010001101101000101011122212211221222112121122221112122112222112111122112212112121122122111211111111111111111", "positions_angstrom": [[4.05, 10.155, 11.58], [3.192, 6.406, 10.16], [6.627, 9.704, 5.623], [9.717, 0.631, 10.856], [8.786, 6.096, 12.241], [6.718, 4.893, 7.817], [4.509, 2.993, 8.53], [5.879, 2.942, 9.402], [7.6, 8.615, 7.915], [3.306, 2.776, 13.362], [6.649, 5.126, 12.977], [6.689, 9.248, 10.532], [5.556, 5.339, 5.48], [1.045, 4.351, 6.14], [3.907, 9.709, 10.041], [8.348, 3.036, 8.48], [1.243, 9.675, 5.754], [7.582, 4.57, 10.44], [6.805, 1.69, 17.106], [0.204, 8.68, 6.53], [2.677, 0.202, 12.309], [1.424, 0.388, 16.708], [1.922, 1.572, 15.662], [0.914, 7.402, 10.325], [4.457, 6.346, 7.599], [9.16, 0.558, 12.326], [1.746, 6.165, 10.974], [7.862, 9.688, 6.7], [9.864, 2.401, 6.443], [1.022, 4.692, 10.569], [4.021, 10.445, 8.64], [7.293, 3.114, 6.032], [2.915, 6.08, 5.507], [1.029, 3.127, 10.107], [3.371, 5.82, 8.662], [4.822, 3.277, 6.95], [7.117, 3.914, 9.061], [8.591, 0.204, 9.679], [1.555, 5.878, 6.396], [7.364, 5.667, 11.586], [3.652, 4.265, 9.08], [3.831, 10.454, 5.519], [1.917, 5.953, 7.977], [3.85, 1.557, 8.729], [6.113, 4.17, 6.478], [3.181, 1.811, 12.102], [6.325, 6.799, 11.034], [3.004, 5.37, 18.518], [4.804, 8.895, 12.253], [1.891, 1.73, 6.372], [5.171, 9.845, 7.658], [2.322, 2.477, 10.899], [8.015, 0.734, 7.188], [0.844, 2.901, 6.877], [6.248, 8.27, 11.753], [9.223, 9.119, 6.022], [2.683, 10.059, 7.804], [0.941, 3.118, 8.49], [0.101, 8.613, 9.722], [7.926, 9.212, 9.472], [2.395, 0.167, 6.317], [6.355, 6.202, 15.659], [7.064, 8.128, 13.137], [8.362, 2.306, 7.009], [0.398, 10.001, 10.532], [4.749, 7.971, 5.6], [0.517, 7.113, 6.139], [4.431, 6.442, 5.985], [9.047, 8.17, 9.987], [0.293, 8.938, 8.137], [10.293, 2.179, 10.6], [5.069, 9.499, 6.059], [10.672, 8.828, 18.549], [7.597, 2.096, 20.193], [9.443, 0.035, 18.331], [4.001, 8.959, 22.302], [5.118, 7.211, 22.591], [6.483, 0.208, 24.064], [10.688, 3.825, 20.505], [4.0, 5.464, 22.303], [5.116, 0.21, 22.589], [8.094, 5.51, 18.188], [0.894, 1.178, 18.068], [7.782, 8.953, 23.692], [4.001, 1.962, 22.301], [10.607, 7.141, 20.499], [9.251, 5.457, 22.303], [6.528, 1.954, 22.105], [8.926, 0.204, 24.114], [1.846, 6.256, 12.536], [9.396, 7.186, 18.814], [2.533, 8.958, 23.696], [1.382, 5.404, 19.897], [3.677, 3.712, 24.115], [2.644, 7.431, 19.897], [6.681, 2.715, 18.41], [8.926, 3.702, 24.113], [5.116, 3.713, 22.589], [8.931, 7.206, 24.12], [7.778, 1.953, 23.69], [4.193, 0.056, 18.504], [8.136, 8.795, 18.196], [2.647, 0.09, 19.824], [2.53, 1.96, 23.691], [4.239, 6.976, 18.858], [1.234, 3.71, 24.065], [9.253, 8.953, 22.302], [1.429, 9.043, 20.078], [5.52, 5.33, 18.274], [10.37, 7.205, 22.594], [10.366, 3.705, 22.59], [1.282, 8.949, 22.112], [7.781, 5.454, 23.692], [10.597, 0.114, 20.504], [6.767, 8.976, 19.825], [3.682, 7.212, 24.122], [0.922, 1.98, 19.988], [7.981, 0.059, 19.938], [4.568, 0.659, 14.619], [8.022, 3.928, 20.591], [6.529, 8.952, 22.108], [6.489, 7.206, 24.065], [4.123, 3.702, 18.824], [5.27, 3.86, 20.444], [6.484, 3.708, 24.063], [2.53, 5.461, 23.695], [5.389, 0.084, 20.237], [1.278, 1.954, 22.107], [8.436, 4.744, 15.381], [6.924, 4.719, 16.818], [6.529, 5.456, 22.107], [2.76, 10.02, 17.08], [1.279, 5.454, 22.109], [0.29, 5.803, 18.336], [7.886, 7.188, 20.206], [3.677, 0.212, 24.114], [9.25, 1.953, 22.299], [5.13, 8.686, 18.374], [1.239, 7.205, 24.07], [1.235, 0.21, 24.064], [8.307, 1.161, 16.986], [6.884, 5.382, 20.047], [5.368, 7.037, 20.433], [10.367, 0.204, 22.59], [8.143, 10.1, 14.809], [3.778, 3.887, 16.049], [3.882, 1.991, 17.848], [9.244, 7.444, 14.991], [4.046, 5.963, 13.934], [9.403, 1.974, 19.287], [10.547, 10.198, 16.268], [0.738, 8.937, 13.442], [5.755, 0.502, 17.111], [4.668, 1.2, 11.585], [6.382, 2.805, 15.936], [-0.122, 3.532, 16.97], [0.525, 3.961, 13.379], [7.916, 6.393, 14.251], [4.008, 2.123, 15.505], [2.463, 3.337, 19.796], [7.004, 2.258, 12.524]]}, "run_times": ["melt and quench of 2 cells with the learned potential PET-MAD, 64 runs (161 atoms): 2,244 to 7,553 s each on 4 vCPUs (AMD EPYC, Intel Xeon).", "r²SCAN relaxation, 122 runs (161 atoms): 326 to 2,683 s each on 16 vCPUs (AMD EPYC, Intel Xeon).", "HSE06 single point, 2 runs (161 atoms): 611 to 837 s each on 16 vCPUs (AMD EPYC)."]}